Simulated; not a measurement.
{"formula": "CsMgH3", "space_group": "R-3m", "property": "point defect", "of": {"defect": "Cr on Mg's site", "site_is_one_of": [["Mg", "3b", 0, 0, 0.5], ["Mg", "6c", 0, 0, 0.3791]]}, "method": {"name": "r²SCAN supercell at one k-point, searched from several starting structures in PBEsol, corrected for its size, and set against HSE06's band edges", "program": "VASP 6.6.1, with our DFT code for the band edges and the permittivity, and pydefect 0.10.1 for the correction", "known_error": "Twenty-nine levels of Ti to Cu, nearly all in tetrahedral semiconductors, were 0.2 eV from measured ones on average, but both in gaps of over 3.5 eV were 0.8 too high; formation energies were 0.5 eV off for Schottky and Frenkel pairs, nearly all in halides, and a like calculation of neutral oxygen vacancies was 0.8 eV off."}, "notes": ["Only the nearest neighbours are listed, so longer bonds may be left out.", "The remaining notes are on the crystal's structure and ground state.", "The measured crystal that matches it was made under high pressure, and may be only metastable at normal pressure.", "The gap in r²SCAN is typically 20 to 30% too narrow, by our tests."], "caution": "Some of these results are doubtful; see the notes after them.", "values": {"stable_charges": null, "transition_levels": null, "formation_energy_with_fermi_level_at_valence_band_top_eV": null, "formation_energy_with_fermi_level_in_mid_gap_eV": null}, "structure": {"cell": {"a": 6.232, "c": 22.249}, "sites": [["Cs", "3a", 0, 0, 0], ["Cs", "6c", 0, 0, 0.2132], ["Mg", "3b", 0, 0, 0.5], ["Mg", "6c", 0, 0, 0.3791], ["H", "9e", 0.5, 0, 0], ["H", "18h", 0.1362, 0.8638, 0.5591]], "relaxed_in": "r²SCAN", "starting_structure": "a measured one, of the deuterated compound, from the Crystallography Open Database"}, "ground_state": {"method": "r²SCAN", "program": "our DFT code", "energy_above_hull_meV_per_atom": 0, "magnetic_order": "none"}, "notes_on_the_results": {"notes": ["Charges from +4 to −4 were calculated, in a supercell of 60 atoms whose images lie 10.3 Å apart. There, at one mean-value k-point, away from Γ, VASP relaxed 63 defect structures with PBEsol, and then, with r²SCAN, the best at each charge that the defect held. A relaxation stops, often at its first step in the second functional, once it is predicted to gain under 4 meV more in the first or 8 meV in the second, and that gain is counted. One that runs out of steps may have up to 50 meV left. The size correction (after Kumagai and Oba) uses a static permittivity of 7.9.", "The band edges are HSE06's, by our DFT code, 3.7 eV apart. Aligned by the mean electrostatic potential, HSE06's valence-band top lies 0.41 eV below r²SCAN's, and its conduction-band bottom 0.02 eV above r²SCAN's, whose gap is 3.25 eV with the supercell's settings. Unless it is said below, a deep level stays put while those edges move, so its depth changes by that edge's shift.", "The defect's levels aren't settled, since at a charge of +4 a run didn't finish or didn't settle.", "The study goes on without counting those runs of the defect, so none of the numbers below is settled. That leaves no calculated state at a charge of +4, though one there may be stable. It may lie far lower, so any formation energy below may be far too high, and any charge beyond those that were calculated is a guess. As the Fermi level rises through the gap, the defect's charge goes from +1 to 0, then −1. (+1/0) lies 2.82 eV above the valence-band top and 0.85 eV below the conduction-band bottom. (0/−1) lies 3.63 eV above the valence-band top and 0.04 eV below the conduction-band bottom.", "At a charge of +1, with three unpaired electrons and 94% of the atoms' spin on one Cr, it has 6 H at 1.73 to 1.84 Å, where Mg had 6 H at 2.01 to 2.07 Å. At a charge of 0, with four unpaired electrons and 95% of the atoms' spin on one Cr, it has 6 H at 1.81 to 2.17 Å, where Mg had 6 H at 2.01 to 2.07 Å. At a charge of −1, with five unpaired electrons and 94% of the atoms' spin on one Cr, it has 6 H at 2.01 to 2.11 Å, where Mg had 6 H at 2.01 to 2.07 Å.", "Formation energy, not settled: 0.31 eV with the Fermi level in mid-gap (−1.53 eV at the valence-band top and 1.26 eV at the conduction-band bottom), with chemical potentials, counted from the elements at 0 K, of 0.00 eV for Cr and 0.00 eV for Mg, in equilibrium with elemental Cr, elemental Mg and solid Cs₄Mg₃H₁₀ from the Materials Project. By these energies the crystal can't form from H₂ at 1000 K and 1 bar (−0.71 eV for H), so the growth that needs the least of that gas is taken, whether or not it is the best. Where the energy is below zero, the defect would form until it had moved the Fermi level.", "At a charge of 0 the defect can capture a hole from the valence-band top, which frees 2.82 eV. Its luminescence isn't settled, since its levels aren't, so these numbers are only for information. The atoms then move, by 2.0 amu^½ Å in mass-weighted distance, and give 1.03 eV to phonons, so the emission peaks at 1.79 eV. Of that relaxation, 0.34 eV is the correction for the cell's size, mostly for the ions' polarisation beyond it. The motion and its forces are only those within the cell. By the forces that set off that motion, the phonons' mean energy is 119 meV, and so the Huang–Rhys factor is 8.7. That makes the band 0.83 eV wide at half its height in the cold, and 0.83 eV at 300 K. The two states' parabolas cross 0.78 eV up, which is the classical barrier to capture without light. Any error in HSE06's gap passes into these energies.", "At a charge of +2 and 0 at least one starting structure didn't settle, or rearranged the whole cell, and is left out. It didn't settle on every site, so a lower one may have been missed. Where Cr has a partly filled d or f shell, its levels are less sure, since r²SCAN misplaces such a shell. At a charge of +2 a state with four unpaired electrons lay lowest in PBEsol, but had some of its charge in a band. So the one that was kept, with two unpaired electrons, may be an excited state, and that charge more stable than it seems.", "Another form of this crystal is 3 meV per atom lower, so this one may be unstable to a distortion that this supercell can't hold."]}, "run_times": {"this_property": ["Our DFT code, r²SCAN single point (15 atoms, 49 k-points): 6 s on 4 vCPUs (Intel Xeon).", "Our DFT code, HSE06 single point with band energies (15 atoms, 25 k-points, bands at 2 k-points): 21 s on 16 vCPUs (AMD EPYC).", "Our DFT code, r²SCAN single point with band energies (15 atoms, 108 k-points, bands at 4 k-points): 10 s on 4 vCPUs (Intel Xeon).", "Our DFT code, r²SCAN DFPT Γ-point phonons, permittivity and Born charges with their ground state (15 atoms, 49 k-points, further k-points of its own for the field's response): 17 s on 16 vCPUs (AMD EPYC).", "pydefect, finite-size charge corrections, 62 runs: 1 to 4 s each on 4 vCPUs, summing to 1.7 min.", "Its runs, timed or not, include those on the perfect crystal, and any on an element, but not those behind its hull of competing phases."]}}